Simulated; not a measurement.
{"formula": "KTlGeSe3", "space_group": "C2/m", "property": "orbital make-up of the electronic states", "method": {"name": "r²SCAN+rVV10, with Löwdin's projections of the states", "program": "our DFT code", "known_error": "In our tests on 61 crystals, our DFT code and VASP agreed within 0.05 eV on a centre and 1 point on a share nine times in ten, but another choice of orbitals often changes a share by 10 to 60% of itself, and typically moves a centre by 0.1 eV, or by 0.3 for an early metal's d and 0.7 for a metal's p."}, "notes": ["Our DFT code projects the states on free atoms' orbitals, made orthogonal by Löwdin's method, and our own script averages over energy, so counts and shares are approximate.", "A shell's centre is the mean energy of the middle 80% of its filled states, over all its element's atoms, and its marks are the means around their 10% and 90% points. Its count includes its share of the bonds, so a formally empty shell has one too.", "Energies are from the valence-band top, and states are counted down to −17 eV. A shell may have gaps between its marks, so its centre is a mean and needn't be a level. Weight in a distant band can pull a mark far out, and the centre too.", "The shares of the highest filled and the lowest empty state are means over any states that are degenerate with them. Those within 0.3 eV can differ, since a flatter band nearby can outweigh that state.", "The rest of the states lies in shells that aren't named, such as most elements' outer s, or in no orbital, as between the atoms. Most metals' empty p shells aren't projected on, so their neighbours' counts and shares take in part of that weight.", "These states are calculated without spin–orbit coupling, which would split Se 4p and Tl 6p.", "The remaining notes are on the crystal's structure and ground state.", "The gap in r²SCAN+rVV10 is typically 20 to 30% too narrow, by our tests."], "values": {"filled_shells": {"K 3p": {"electrons_per_atom": 6.0, "centre_eV": -13.5, "lower_mark_eV": -13.6, "upper_mark_eV": -13.3}, "Tl 6s": {"electrons_per_atom": 1.9, "centre_eV": -4.17, "lower_mark_eV": -5.4, "upper_mark_eV": -0.5}, "Tl 6p": {"electrons_per_atom": 1.0, "centre_eV": null, "lower_mark_eV": null, "upper_mark_eV": -0.7}, "Ge 4s": {"electrons_per_atom": 1.3, "centre_eV": -9.36, "lower_mark_eV": -14.3, "upper_mark_eV": -6.4}, "Ge 4p": {"electrons_per_atom": 2.3, "centre_eV": null, "lower_mark_eV": null, "upper_mark_eV": -2.2}, "Se 4p": {"electrons_per_atom": 4.6, "centre_eV": -1.89, "lower_mark_eV": -5.2, "upper_mark_eV": -0.5}}, "shares_within_0.3_eV_of_the_valence_band_top_percent": {"Se 4p": 73, "Tl 6s": 19, "Tl 6p": 4, "Ge 4p": 1, "the rest": 3}, "shares_within_0.3_eV_of_the_conduction_band_bottom_percent": {"Se 4p": 44, "Ge 4s": 25, "Tl 6p": 15, "Ge 4p": 6, "Tl 6s": 2, "the rest": 8}, "shares_of_the_highest_filled_state_percent": {"Se 4p": 72, "Tl 6s": 22, "Tl 6p": 3, "the rest": 2}, "shares_of_the_lowest_empty_state_percent": {"Se 4p": 42, "Ge 4s": 25, "Tl 6p": 17, "Ge 4p": 7, "Tl 6s": 1, "the rest": 9}}, "structure": {"cell": {"a": 13.026, "b": 6.879, "c": 9.57, "beta": 122.76}, "sites": [["K", "4i", 0.2008, 0, 0.8309], ["Tl", "4i", 0.3956, 0, 0.6072], ["Ge", "4i", 0.117, 0, 0.1906], ["Se", "4g", 0, 0.2596, 0], ["Se", "4i", 0.1038, 0, 0.4214], ["Se", "4i", 0.3125, 0, 0.2403]], "relaxed_in": "r²SCAN+rVV10", "starting_structure": "a calculated one from the Open Quantum Materials Database"}, "ground_state": {"method": "r²SCAN+rVV10", "program": "our DFT code", "energy_above_hull_meV_per_atom": 0, "magnetic_order": "none"}, "notes_on_the_results": {"notes": ["Part of Tl 6p lies far down, among the s bands, which pull its lower mark down to −12.8 eV, and can pull its centre too, which comes out at −3.50 eV, so neither is given as a value.", "Part of Ge 4p lies far down, among the s bands, which pull its lower mark down to −12.6 eV, and can pull its centre too, which comes out at −5.46 eV, so neither is given as a value.", "The highest energy at which K 3p holds most of the states is −13.39 eV, and the next band begins 0.35 eV above that.", "The remaining notes are on the crystal's structure and ground state.", "The crystal's relaxation began in space group P-1 with 12 atoms in the primitive cell, and ended within 0.03 Å of the higher symmetry of space group C2/m."]}, "run_times": {"this_property": ["Our DFT code, r²SCAN+rVV10 single point with density of states (12 atoms, 60 k-points, 630-point k-mesh for the density of states): 53 s on 16 vCPUs (AMD EPYC)."]}}